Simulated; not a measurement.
{"formula": "HfTi2InN", "space_group": "P4/mmm", "property": "magnetic ground state among collinear orders", "method": {"name": "r²SCAN", "program": "dft", "known_error": "On metals with no moment on V to Ni or in an f shell in our tests, it told rightly whether a magnet has a net moment or is an antiferromagnet in 4 of 7, gave moments to 7 of 18 that have no magnetic order, and made weak magnets' moments several times too large. Its competing phases and elements may have used any of our builds. Put on one zero, their energies agreed within 0.13 meV per atom in nine of ten, but about one magnetic run in fifty ended in another state."}, "notes": ["The moments are spins alone, and a site's is that within a sphere whose radius is about 0.4 of its atom's shortest bond.", "The values with spin–orbit coupling rest on a further run, with no atom moved and the spins started along c. All the others leave it out."], "caution": "Some of these results are doubtful; see the notes after them.", "structure": {"cell": {"a": 4.171, "c": 4.517}, "sites": [["Hf", "1a", 0, 0, 0], ["Ti", "2e", 0, 0.5, 0.5], ["In", "1c", 0.5, 0.5, 0], ["N", "1b", 0, 0, 0.5]], "relaxed_in": "r²SCAN", "starting_structure": "a calculated one from the Alexandria database"}, "values": {"magnetic_order": "antiferromagnetic", "kind_of_order_is_decided_in_this_method": true, "net_moment_μB_per_formula_unit": 0.0, "site_moments_μB": {"Ti": [0.39, -0.39]}, "with_spin_orbit": {"sizes_of_spin_moments_μB": {"Ti": 0.39}}, "without_it_on_the_same_k_points": {"sizes_of_spin_moments_μB": {"Ti": 0.39}}, "list_of_orders": [{"order": "the ground state's order (spins opposed in half of the Ti–Ti pairs at 2.95 Å, all of the bridged Ti–Ti pairs at 4.17 Å and none of the Ti–Ti pairs at 4.51 Å)", "energy_meV_per_magnetic_atom": -24}, {"order": "spins opposed in half of the Ti–Ti pairs at 2.95 Å, all of the bridged Ti–Ti pairs at 4.17 Å and all of the Ti–Ti pairs at 4.51 Å (0.2 μB on Ti)", "energy_meV_per_magnetic_atom": -3.8}, {"order": "parallel spins (0.1 μB on Ti)", "energy_meV_per_magnetic_atom": -0.9}, {"order": "parallel spins", "energy_meV_per_magnetic_atom": 0}]}, "ground_state": {"method": "r²SCAN", "program": "dft", "energy_above_hull_meV_per_atom": 51}, "notes_on_the_results": {"notes": ["By their coarse meshes of k-points, the list's energies can be several meV off.", "Spins are opposed in half of the Ti–Ti pairs at 2.95 Å and in all at 4.17 Å. The spins form alternating (110) layers, 2.9 Å apart. The pairs that N bridges at over 140° are Ti–N–Ti at 4.17 Å (180°), all opposed. DFT often gives a metal weak moments that the real one lacks, so this one's may not be real.", "This is the lowest state found from eight collinear starts. The list's distances and energies, per Ti, are from rougher runs with fewer k-points, on the structure relaxed from parallel spins. With the two compared states relaxed and with the full k-points, this state lies 20 meV per Ti below the state that is the list's zero. The list leaves out the state without moments, which lies at −0.3."]}}